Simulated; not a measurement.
{"formula": "Mn2CrO4", "space_group": "C2/c", "property": "effective masses", "method": {"name": "r²SCAN+U without spin–orbit coupling or phonons, as the bare bands' conductivity masses, averaged over each edge's carriers at 300 K", "program": "The DFT code and BoltzTraP2 26.3.1"}, "notes": ["A carrier's mass is the harmonic mean over directions.", "The distance to the next band is the least at one k-point, among the states within 0.1 eV of the edge.", "The moments are held in their order, which a real crystal may have lost at 300 K. Another order, even of nearly the same energy, can halve or double a heavy mass.", "These masses can depend strongly on the U, and with the same U two codes differed by a quarter in one of our tests. Real carriers in such a crystal may hop as small polarons, which are left out.", "Coordinates of k are in the reciprocal axes of the conventional cell.", "The remaining notes are on the crystal's structure and ground state.", "In our tests on oxides, the gap in r²SCAN with a U missed measured ones by 0.5 eV on average, and was about as often too wide as too narrow.", "r²SCAN+U can choose the wrong magnetic order, or give one to a crystal that really has none."], "caution": "Some of these results are doubtful; see the notes after them.", "structure": {"cell": {"a": 8.242, "b": 8.425, "c": 5.975, "beta": 132.25}, "sites": [["Mn", "4c", 0.25, 0.25, 0], ["Mn", "4e", 0, 0.3809, 0.25], ["Cr", "4a", 0, 0, 0], ["O", "8f", 0.0181, 0.2354, -0.001], ["O", "8f", 0.2201, 0.0154, 0.954]], "relaxed_in": "r²SCAN+U (U = 1.7 eV on Mn and 1 eV on Cr)", "starting_structure": "a calculated one from the Materials Project"}, "values": {"electron_mass_mₑ": 1.6, "electron_masses_by_direction_mₑ": {"along b": 1.1, "at 2° from a": 1.2, "at 2° from the normal to the ab plane": 5.1}, "electron_density_of_states_mass_mₑ": 2.0, "effective_density_of_conduction_states_at_300_K_per_cm3": 7.3e+19, "conduction_bottom_at": "zone-boundary point k = (1, 0, −0.5)", "distance_to_the_next_conduction_band_of_its_spin_eV": 1.37, "hole_mass_mₑ": 3.4, "hole_masses_by_direction_mₑ": {"along b": 2.3, "at 9° from the normal to the ab plane": 2.5, "at 9° from a": 16}, "hole_density_of_states_mass_mₑ": 6.2, "effective_density_of_valence_states_at_300_K_per_cm3": 3.9e+20, "valence_top_at": "near k = (0.47, 0, −0.18)", "distance_to_the_next_valence_band_of_its_spin_eV": 0.44}, "ground_state": {"method": "r²SCAN+U", "program": "dft", "energy_above_hull_meV_per_atom": 7, "magnetic_order": "antiferromagnetic"}, "notes_on_the_results": {"notes": ["The gap of these bands, 1.29 eV, is well under HSE06's, 2.62, but HSE06 can overstate the gaps of such compounds, so either may be the nearer."], "on_the_method": {"known_error": "We have no test on magnets or on bands as narrow as its holes', whose masses depend strongly on the functional and the U, and whose real carriers often hop as small polarons."}}, "run_times": {"this_property": ["r²SCAN+U single point with band energies, 6 runs (14 atoms, 252 k-points, spin-polarised): from 34 s (bands at 1 k-point) to 60 s (bands at 320 k-points) on 16 vCPUs (AMD EPYC), summing to 5.0 min.", "BoltzTraP2, band interpolation and Boltzmann transport (14 atoms, 6 bands, 681 irreducible k-points): 14 s on 4 vCPUs (AMD EPYC).", "Together these used 81 vCPU-minutes."]}}